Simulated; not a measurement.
{"formula": "MnVO4", "space_group": "Imma", "property": "surface energy and band edges", "of": {"face": "(0 0 1)", "termination": "2 O, with V at 0.99 Å beneath it as cut"}, "method": {"name": "r²SCAN+U (U = 1.7 eV on Mn and 1 eV on V) on a slab", "program": "dft", "known_error": "Magnets with a gap are untested, and on ten faces of other crystals ionisation energies were on average 0.8 eV too low in r²SCAN and 0.4 eV off in HSE06, and up to 1.7 and 1.1 too low. No slab in those tests had a U."}, "notes": ["The slab was started in the crystal's magnetic order, and no other was tried at the face.", "The moments are sizes, for each element's outermost atoms, however deep those lie. Each is within a sphere whose radius is about 0.4 of its atom's shortest bond, so a change in that bond at the face changes the value by that alone.", "The cut breaks 11.2 Mn–O (2.25 Å) bonds per nm², for the two new faces together.", "In the slab's middle, the orbitals that have a U started from the crystal's own filling. Near its faces they went on from a thinner slab's, which had started from that too. The free atoms were slightly shaken. The outer ions' other fillings weren't searched, and one may lie lower.", "The slab is bare and stoichiometric. A learned potential (PET-OMat) chose its cut and starting positions, from which r²SCAN+U relaxed it, with its middle held. A reconstruction may have been missed.", "The remaining notes are on the crystal's structure and ground state.", "In our tests on oxides, the gap in r²SCAN with a U missed measured ones by 0.5 eV on average, and was about as often too wide as too narrow.", "r²SCAN+U can choose the wrong magnetic order, or give one to a crystal that really has none."], "values": {"surface_energy_J_per_m2": 0.37, "ionisation_energy_eV": 7.67, "electron_affinity_eV": 6.09, "gap_at_face_eV": 1.58, "tensile_surface_stress_averaged_over_directions_N_per_m": 0.4, "outer_atoms_move_out_from_slab_middle_A": {"O": {"least": -0.11, "greatest": 0.12}}, "moment_within_spheres_of_topmost_atoms_μB": {"Mn": 3.26}, "their_moment_within_spheres_in_the_crystal_μB": {"Mn": 3.28}}, "structure": {"cell": {"a": 5.784, "b": 6.201, "c": 7.059}, "sites": [["Mn", "4c", 0.25, 0.25, 0.25], ["V", "4e", 0, 0.25, 0.7086], ["O", "8h", 0, 0.0487, 0.2395], ["O", "8i", 0.2338, 0.25, 0.5681]], "relaxed_in": "r²SCAN+U (U = 1.7 eV on Mn and 1 eV on V)", "starting_structure": "a calculated one from the Materials Project", "slab": {"atoms": 120, "thickness_A": 17.6, "surface_cell": {"a": 5.78, "b": 12.4, "gamma": 90.0}}}, "ground_state": {"method": "r²SCAN+U", "program": "dft", "energy_above_hull_meV_per_atom": 5, "magnetic_order": "antiferromagnetic"}, "notes_on_the_results": {"notes": ["A calculation of the band edges in HSE06 failed."]}, "run_times": {"this_property": ["The learned potential PET-OMat, first guess at the structure, which DFT may not use (24 atoms): 8 s on 4 vCPUs (Intel Xeon).", "The learned potential PET-OMat, screening and relaxations of candidate slabs, 5 runs: from 9 s (at most 96 atoms) to 5.3 min (at most 96 atoms, 11 faces) on 16 vCPUs, summing to 15 min.", "r²SCAN+U relaxation in a fixed cell, 8 runs (spin-polarised): from 48 s (24 atoms, 56 k-points, 6 steps) to 11 min (120 atoms, 4 k-points, cell with vacuum, 9 steps) on 16 vCPUs, summing to 29 min.", "r²SCAN+U single point, 10 runs (spin-polarised): from 13 s (24 atoms, 56 k-points) to 3.7 min (144 atoms, 6 k-points, cell with vacuum) on 16 vCPUs, summing to 15 min.", "r²SCAN+U single point with band energies, 2 runs (spin-polarised, cell with vacuum): 8.1 min (120 atoms, 8 k-points, bands at 22 k-points) and 9.4 min (144 atoms, 6 k-points, bands at 14 k-points) on 16 vCPUs (Intel Xeon).", "r²SCAN+U single point with band energies (24 atoms, 30 k-points, bands at 1 k-point, spin-polarised): 35 s on 4 vCPUs (Intel Xeon).", "HSE06 single point with band energies (24 atoms, 30 k-points, bands at 3 k-points, spin-polarised): 44 s on 16 vCPUs (AMD EPYC 9R45).", "HSE06 single point, unfinished (72 atoms, 3 k-points, spin-polarised, cell with vacuum): 20 h on 16 vCPUs (Intel Xeon).", "HSE06 single point, unfinished (96 atoms, 4 k-points, spin-polarised, cell with vacuum): 19 h on 32 vCPUs (Intel Xeon).", "Together these used 941 vCPU-hours.", "These runs were for 3 cuts of its faces together."]}}